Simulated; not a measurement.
{"formula": "ZnTi9S16", "space_group": "Pc", "property": "relaxed structure and formation energy", "method": {"name": "r²SCAN", "program": "dft", "known_error": "On compounds other than oxides and halides in our tests, it missed measured formation enthalpies by 0.06 eV per atom and volumes by 1.6% on average. Its competing phases and elements may have used any of our builds. Put on one zero, their energies agreed within 0.13 meV per atom in nine of ten, but about one magnetic run in fifty ended in another state."}, "notes": ["A learned potential took the relaxation's first steps, and DFT finished it. No distortion of lower symmetry was looked for, except any that an order of spins or orbitals brings, so the crystal may be unstable against one.", "The hull is built from a list of measured and predicted phases of these elements, in the same method. Most of those were relaxed by a learned potential and then loosely by DFT, which in a few left the potential's cell as it was.", "In our tests the cohesive energies of 22 transition metals missed by 0.4 eV per atom on average, and a compound carries its elements' errors in proportion.", "A label such as Ti1 counts that element's sites, in the structure's order.", "The formation energy is relative to hcp Zn, ω-Ti (lower in r²SCAN than its usual form) and orthorhombic S₈.", "Our list of phases has no other structure of this formula, so none was compared.", "The relaxed crystal is itself among the listed phases, one from the Materials Project.", "Without a U, r²SCAN can turn an insulating sulfide or selenide with moments into a metal, as r²SCAN did GaV₄S₈ in our tests, though most such metals had no gap in HSE06 either."], "caution": "Some of these results are doubtful; see the notes after them.", "values": {"formation_energy_eV_per_atom": -1.533, "energy_above_hull_meV_per_atom": 8, "cohesive_energy_eV_per_atom": 5.03, "band_gap_eV": 0.0, "states_at_fermi_level_per_eV_per_atom": 0.31, "unenhanced_sommerfeld_coefficient_mJ_per_K2_per_mol_of_atoms": 0.73, "density_g_per_cm3": 3.46, "volume_Å3_per_atom": 18.63, "magnetic_order": "antiferromagnetic", "kind_of_order_is_decided_in_this_method": true, "net_moment_μB_per_formula_unit": 0.0, "dimensions_of_bonding": 3, "is_polar": true, "nearest_neighbours_Å": {"Zn–S": 2.29, "Ti–S": 2.36}, "neighbours": {"Zn": "4 S (3 at 2.29 and 1 at 2.30 Å) [ZnS₄ tetrahedron]", "Ti1, Ti3, Ti4, Ti6, Ti7, Ti8 and Ti9": "6 S at 2.36 to 2.53 Å [TiS₆ octahedron, angles 80 to 94°]", "Ti2": "6 S at 2.39 to 2.56 Å and 3 Ti (1 at 3.26, 1 at 3.27 and 1 at 3.29 Å) [TiS₆ octahedron, angles 80 to 96°]", "Ti5": "6 S at 2.42 to 2.50 Å and 5 Ti at 3.26 to 3.44 Å [TiS₆ octahedron, angles 84 to 94°]", "S1 and S2": "4 Ti at 2.38 to 2.48 Å", "S3, S15 and S16": "4 Ti at 2.43 to 2.52 Å", "S4, S5, S6, S10 and S11": "3 Ti at 2.36 to 2.44 Å", "S7": "3 Ti (1 at 2.40, 1 at 2.42 and 1 at 2.44 Å)", "S8, S9, S12 and S13": "1 Zn at 2.29 to 2.30 Å and 3 Ti at 2.47 to 2.53 Å", "S14": "4 Ti (1 at 2.46, 2 at 2.49 and 1 at 2.56 Å)"}, "lowest_mixture_of_other_formulas": [{"formula": "Ti7S12", "space_group": "P-1", "share_of_atoms": 0.731, "formation_energy_eV_per_atom": -1.574, "structure_is_from": "the Materials Project"}, {"formula": "Ti2S3", "space_group": "Cc", "share_of_atoms": 0.192, "formation_energy_eV_per_atom": -1.641, "structure_is_by_analogy": true}, {"formula": "ZnS", "space_group": "F-43m", "share_of_atoms": 0.077, "formation_energy_eV_per_atom": -0.982, "structure_is_from": "the Materials Project"}], "energy_above_that_mixture_meV_per_atom": 8}, "measured": ["Measured on Zn2Ti18S32 (cubic face-centered): density 3.51 g/cm³.", "Measured on Zn2Ti18S32 (cubic face-centered): density 3.49 g/cm³ (calculated from lattice parameter, X-ray)."], "structure": {"cell": {"a": 7.035, "b": 13.964, "c": 12.034, "beta": 124.98}, "sites": [["Zn", "2a", -0.0066, 0.1247, -0.0048], ["Ti", "2a", 0.146, 0.3802, 0.8789], ["Ti", "2a", 0.1524, 0.1312, 0.3841], ["Ti", "2a", 0.6097, 0.3793, 0.8714], ["Ti", "2a", 0.6115, 0.0111, 0.6157], ["Ti", "2a", 0.6107, 0.2509, 0.616], ["Ti", "2a", 0.6169, 0.1312, 0.3802], ["Ti", "2a", 0.6228, 0.2595, 0.1202], ["Ti", "2a", 0.62, 0.497, 0.6228], ["Ti", "2a", 0.6288, 0.3781, 0.3786], ["S", "2a", 0.3666, 0.2569, 0.3682], ["S", "2a", 0.3683, 0.4949, 0.3709], ["S", "2a", 0.3736, 0.3771, 0.1249], ["S", "2a", 0.3753, 0.0062, 0.375], ["S", "2a", 0.3773, 0.255, 0.8777], ["S", "2a", 0.38, 0.1275, 0.6267], ["S", "2a", 0.3801, 0.3767, 0.626], ["S", "2a", 0.3927, 0.126, 0.1286], ["S", "2a", 0.8624, 0.1256, 0.1308], ["S", "2a", 0.8592, 0.3788, 0.1186], ["S", "2a", 0.8621, 0.1283, 0.622], ["S", "2a", 0.8697, 0.0119, 0.3675], ["S", "2a", 0.8706, 0.2619, 0.8673], ["S", "2a", 0.8678, 0.2526, 0.3721], ["S", "2a", 0.8718, 0.5003, 0.3737], ["S", "2a", 0.8754, 0.3751, 0.6258]], "relaxed_in": "r²SCAN", "before_relaxation": {"source": "a calculated one from the Materials Project", "space_group": "Pc", "cell": {"a": 7.037, "b": 13.92, "c": 12.054, "beta": 124.86}, "sites": [["Zn", "2a", 0, 0.1242, 0], ["Ti", "2a", 0.1343, 0.3796, 0.8725], ["Ti", "2a", 0.1493, 0.1327, 0.3846], ["Ti", "2a", 0.6097, 0.3799, 0.871], ["Ti", "2a", 0.6111, 0.0133, 0.6133], ["Ti", "2a", 0.6146, 0.2533, 0.6158], ["Ti", "2a", 0.6204, 0.1309, 0.3809], ["Ti", "2a", 0.6201, 0.262, 0.1202], ["Ti", "2a", 0.6233, 0.4958, 0.6235], ["Ti", "2a", 0.631, 0.3753, 0.3827], ["S", "2a", 0.3637, 0.2564, 0.3663], ["S", "2a", 0.3666, 0.4941, 0.3709], ["S", "2a", 0.3704, 0.3784, 0.1236], ["S", "2a", 0.3712, 0.0058, 0.3731], ["S", "2a", 0.377, 0.2546, 0.8775], ["S", "2a", 0.3792, 0.1275, 0.6267], ["S", "2a", 0.3801, 0.3767, 0.6256], ["S", "2a", 0.3984, 0.126, 0.1315], ["S", "2a", 0.8621, 0.1251, 0.1326], ["S", "2a", 0.8616, 0.3791, 0.1178], ["S", "2a", 0.8668, 0.1296, 0.6225], ["S", "2a", 0.8697, 0.0112, 0.3667], ["S", "2a", 0.8695, 0.2608, 0.8668], ["S", "2a", 0.8726, 0.2531, 0.3743], ["S", "2a", 0.8732, 0.5, 0.3747], ["S", "2a", 0.8834, 0.3759, 0.6263]]}}, "notes_on_the_results": {"notes": ["The states at the Fermi level are averaged over about 0.1 eV. Its bands overlap so little that this average may be what gives it most of them, so they and the Sommerfeld coefficient are only rough.", "Through its 4 S, Zn shares corners with 12 Ti. Through its 6 S, each Ti shares edges with 6 to 8 Ti, and corners with 0 to 3 Zn and 0 to 6 Ti (Ti–S–Ti 173 to 176°).", "DFT often gives a metal weak moments that the real one lacks, so this one's may not be real.", "Any gap is under 0.05 eV, as the valence and conduction bands touch or nearly do."]}, "run_times": {"relaxation_and_ground_state": ["The learned potential PET-MAD, first guess at the structure, which DFT may not use (52 atoms): 14 s on 4 vCPUs (AMD EPYC).", "r²SCAN single point, 68 runs: from 42 s (52 atoms, 12 k-points, spin-polarised) to 12 min (104 atoms, 48 k-points, spin-polarised) on 16 vCPUs, summing to 4.1 h.", "r²SCAN relaxation, 2 runs (spin-polarised): 6.1 min (52 atoms, 54 k-points, 7 steps) and 12 min (104 atoms, 3×3×3 k-mesh, 6 steps) on 16 vCPUs (Intel Xeon).", "r²SCAN single point with band energies (104 atoms, 48 k-points, bands at 71 k-points, spin-polarised): 25 min on 16 vCPUs (Intel Xeon).", "Together these used 78 vCPU-hours."]}}